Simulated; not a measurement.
{"formula": "CrAsO4", "space_group": "Imma", "property": "surface energy and band edges", "of": {"face": "(0 1 1)", "terminations": ["2 O, with O at 0.16 Å beneath it as cut", "2 As, with 2 O at 0.29 Å beneath it as cut"]}, "method": {"name": "r²SCAN+U (U = 1 eV on Cr) on a slab, with HSE06 for the band edges that are marked so", "program": "dft"}, "notes": ["The cut breaks 5.1 Cr–O (1.96 to 1.99 Å) and 3.8 As–O (1.65 to 1.67 Å) bonds per nm², for the two new faces together.", "The slab's two sides differ, so its energy and stress are their means, and any pair of numbers is in the order of the terminations.", "With a U, the d or f electrons at a face may have several states, and no other was sought.", "The slab is bare and stoichiometric. A learned potential (PET-OMat) chose its cut and starting positions, from which r²SCAN+U relaxed it, with its middle held.", "The remaining notes are on the crystal's structure and ground state.", "A real form can lie above another if it is made at high pressure or temperature. DFT can also misrank two forms, as r²SCAN puts rutile above anatase, and hcp Co above bcc.", "In our tests on oxides, the gap in r²SCAN with a U missed measured ones by 0.5 eV on average, and was about as often too wide as too narrow.", "r²SCAN+U can choose the wrong magnetic order, or give one to a crystal that really has none."], "caution": "Some of these results are doubtful; see the notes after them.", "values": {"mean_surface_energy_J_per_m2": null, "ionisation_energy_eV": null, "electron_affinity_eV": null}, "structure": {"cell": {"a": 10.622, "b": 13.338, "c": 6.499}, "sites": [["Cr", "4a", 0, 0, 0], ["Cr", "8g", 0.25, 0.1357, 0.25], ["As", "4e", 0, 0.25, 0.061], ["As", "8g", 0.25, 0.5742, 0.25], ["O", "8h", 0, 0.144, 0.9248], ["O", "8i", 0.1287, 0.25, 0.2199], ["O", "16j", 0.1357, 0.0184, 0.2078], ["O", "16j", 0.2146, 0.1414, 0.5452]], "relaxed_in": "r²SCAN+U (U = 1 eV on Cr)", "starting_structure": "a calculated one from the Materials Project", "slab": {"atoms": 108, "thickness_A": 17.5, "surface_cell": {"a": 9.12, "b": 9.12, "gamma": 108.8}}}, "ground_state": {"method": "r²SCAN+U", "program": "dft", "energy_above_hull_meV_per_atom": 17, "magnetic_order": "ferrimagnetic", "kind_of_order_is_decided_in_this_method": false}, "notes_on_the_results": {"notes": ["The slab, or the cell that it's set against, may not have kept the crystal's state of spins and orbitals, since the slab has under a quarter of that cell's gap. So its figures are unreliable, and none is given as a value.", "The remaining notes are on the crystal's structure and ground state.", "The crystal lies 17 meV per atom above another structure of this formula, one from our own calculations in space group Pbcn.", "The magnetic order is undecided, since the lowest states are too close to rank with confidence.", "The gap depends on the order: in r²SCAN+U and on the same k-points, another state, with opposed spins and no net moment, has a gap that is 0.16 eV narrower."], "on_the_method": {"known_error": "None applies, since it gives no value."}}, "run_times": {"this_property": ["The learned potential PET-OMat, first guess at the structure, which DFT may not use (36 atoms): 9 s on 4 vCPUs (Intel Xeon).", "The learned potential PET-OMat, screening and relaxations of candidate slabs, 5 runs: from 2.4 min (at most 96 atoms, 1 face) to 9.5 min (at most 200 atoms, 8 faces) on 16 vCPUs, summing to 26 min.", "r²SCAN+U single point, 31 runs (spin-polarised): from 21 s (36 atoms, 32 k-points) to 21 min (108 atoms, 45 k-points, cell with vacuum) on 16 vCPUs (AMD EPYC), summing to 3.1 h.", "r²SCAN+U relaxation in a fixed cell, 8 runs (spin-polarised, cell with vacuum): from 1.7 min (72 atoms, 6 k-points, 6 steps) to 12 min (108 atoms, 24 k-points, 7 steps) on 16 vCPUs (AMD EPYC), summing to 35 min.", "r²SCAN+U single point with band energies, 3 runs (spin-polarised): from 18 s (36 atoms, 24 k-points, bands at 1 k-point) to 12 min (108 atoms, 54 k-points, bands at 14 k-points, cell with vacuum) on 16 vCPUs (AMD EPYC), summing to 17 min.", "HSE06 single point with band energies (36 atoms, 24 k-points, bands at 3 k-points, spin-polarised): 96 s on 32 vCPUs (AMD EPYC).", "HSE06 single point (72 atoms, 2 k-points, spin-polarised, cell with vacuum): 2.5 min on 16 vCPUs (AMD EPYC).", "HSE06 single point, 2 runs (72 atoms, spin-polarised, cell with vacuum): 11 min (8 k-points) and 29 min (9 k-points) on 32 vCPUs (AMD EPYC).", "Together these used 94 vCPU-hours.", "These runs were for 8 cuts of its faces together."]}}